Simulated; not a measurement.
{"material": "amorphous Hf₅₆Ta₂₀Si₁₄La₁₀ oxide", "family": "amorphous high-κ oxides", "design": {"base": "Hf", "second": "La", "second_percent": 10, "third": "Si", "third_percent": 14, "fourth": "Ta", "fourth_percent": 20, "nitrogen": 0}, "nominal_atomic_percent": {"Hf": 18.36, "La": 3.28, "O": 67.21, "Si": 4.59, "Ta": 6.56}, "method": "One cell of this glass, which learned potentials quenched from the melt and DFT then relaxed. One cell's values scatter about the glass's. Springs kept the hot anions from pairing. So fast a quench leaves more disorder than a real glass has, and the composition may really crystallise or unmix. VASP then calculated the cells in r²SCAN+rVV10 at one k-point, without spin. A cell counts as relaxed if no force is over 0.15 eV/Å. A learned potential proposes how the ions follow a strain or a field, and directions in which it slides are pinned. That can leave one cell's modulus a fifth too high. The moduli are Voigt's averages, an upper bound. Neighbours are counted within 1.32 times the cation's usual distance to its three nearest anions, and their means are over the cations. The mean bond length averages each kind of bond's median. The formation energy is from the elements' crystals and molecules, whose runs had their own cutoff and k-meshes, with no correction. The electrons' responses are plain r²SCAN's. The spectrum is of independent electrons on a finer mesh, with the empty bands raised by HSE06's shift. Tauc's line is fitted where α is 30,000 to 200,000 per cm, and no gap is given where it ends well below the cells' lowest transitions. The index is at 633 nm, from ε∞ in a finite field, with that spectrum's dispersion.", "check_against_measurements": {"summary": "Against measurements on dense films and bulk glasses of oxides and oxynitrides, this method's mean error, and its root-mean-square error in a change, were: density 1% low and 5% (45 cases); Young's modulus 18% low and 21% (29 cases); index 1% high and 3% (34 cases); dielectric constant κ 3% low and 37% (76 cases); Tauc gap 13% low and 23% (31 cases, and 1 with no value). Over amorphous materials of all sorts, they were 1% high and 2% for 50 bond lengths, and 1% high and 13% for 53 coordination numbers. No formation energy or thermal conductivity was compared.", "properties": {"density": {"bar": "met", "least_change_taken_as_resolved": "12%"}, "Young's modulus": {"bar": "missed, with an error in a change of 21% (23% among films), against a bar of 11% and 64% for predicting no change", "least_change_taken_as_resolved": "26%"}, "refractive index": {"bar": "missed, with an error in a change of 4.1% among films, against a bar of 3.5% and 19% for predicting no change", "least_change_taken_as_resolved": "7%"}, "dielectric constant κ": {"bar": "missed, with an error in a change of 37% (45% among films), against a bar of 15% and 90% for predicting no change", "least_change_taken_as_resolved": "57%"}, "Tauc gap": {"bar": "missed, with an error in a change of 23%, against a bar of 9% and 39% for predicting no change", "least_change_taken_as_resolved": "26%"}, "mean bond length": {"bar": "missed, with an error in a change of 2.7% among films, against a bar of 2% and 22% for predicting no change", "least_change_taken_as_resolved": "4%"}, "mean coordination number": {"bar": "missed, with an error in a change of 13% (15% among films), against a bar of 10% and 69% for predicting no change", "least_change_taken_as_resolved": "17%"}}}, "atoms_in_the_cell": {"Hf": 18, "La": 3, "O": 68, "Si": 5, "Ta": 7}, "density_g_per_cm3": 7.743, "youngs_modulus_gpa": 96.619, "mean_coordination": 6.0, "mean_bond_length_angstrom": 2.096, "formation_energy_ev_per_atom": -3.457, "static_dielectric_constant": 15.433, "refractive_index": 2.01, "tauc_gap_ev": 5.233, "bulk_modulus_gpa": 81.851, "shear_modulus_gpa": 37.068, "electronic_dielectric_constant": 3.92, "hse06_gap_between_levels_at_gamma_ev": 4.927, "failures": [], "structure_from_the_learned_potential": {"cubic_cell_side_angstrom": 10.991, "positions_angstrom": {"Hf": [[10.693, 0.092, 2.085], [5.726, 7.399, 1.032], [10.649, 3.499, 6.796], [8.123, 2.852, 9.2], [9.745, 3.694, 2.651], [0.705, 7.475, 2.884], [2.242, 10.533, 4.053], [9.918, 5.78, 4.927], [1.369, 10.985, 9.694], [4.85, 7.466, 6.992], [9.691, 9.649, 5.393], [6.944, 7.582, 4.886], [8.874, 7.224, 7.625], [4.194, 2.393, 9.62], [9.378, 9.614, 9.794], [2.157, 6.097, 5.621], [8.248, 9.154, 2.049], [4.644, 10.443, 0.946]], "La": [[5.288, 4.103, 6.149], [5.878, 10.837, 4.225], [9.628, 6.469, 0.454]], "O": [[6.651, 6.718, 2.868], [1.672, 1.123, 3.108], [9.952, 9.615, 0.782], [0.613, 5.374, 9.964], [3.399, 0.5, 5.491], [5.146, 0.583, 9.936], [2.517, 6.458, 3.54], [6.023, 6.037, 10.601], [10.443, 0.16, 9.251], [7.836, 9.293, 8.53], [5.195, 6.413, 5.33], [1.108, 8.913, 9.375], [9.561, 7.581, 9.484], [1.195, 9.397, 2.727], [8.554, 0.028, 6.222], [1.35, 4.011, 7.852], [10.272, 8.834, 7.308], [9.912, 4.171, 0.502], [2.972, 10.053, 10.673], [5.078, 9.319, 7.933], [3.537, 1.719, 0.61], [9.715, 3.625, 4.66], [4.49, 5.851, 1.702], [8.692, 2.598, 7.126], [7.186, 1.042, 8.297], [7.732, 5.479, 4.688], [4.076, 2.407, 7.475], [5.677, 5.67, 8.004], [1.163, 6.821, 7.563], [5.552, 4.306, 3.603], [10.742, 2.132, 2.012], [9.709, 7.841, 2.692], [2.39, 1.572, 9.022], [5.59, 9.067, 10.562], [7.876, 4.335, 2.285], [5.52, 8.927, 5.331], [0.934, 1.883, 6.423], [2.19, 10.481, 7.752], [8.53, 0.354, 2.041], [6.142, 9.307, 2.08], [6.071, 0.881, 1.481], [3.888, 10.534, 2.888], [10.177, 3.238, 9.045], [1.178, 3.01, 10.907], [0.472, 7.228, 4.89], [10.272, 10.786, 3.934], [8.052, 2.139, 0.04], [2.533, 3.748, 2.299], [7.773, 7.796, 0.689], [9.593, 5.437, 6.952], [9.007, 7.62, 5.512], [2.893, 8.116, 6.285], [7.005, 7.427, 6.95], [3.411, 4.254, 9.727], [7.718, 10.585, 10.729], [1.121, 0.464, 0.646], [6.024, 3.461, 9.39], [1.069, 7.319, 0.858], [7.888, 9.331, 4.092], [3.809, 8.286, 1.165], [6.543, 1.717, 5.728], [3.123, 7.042, 9.607], [3.416, 5.737, 7.224], [0.654, 4.798, 5.554], [3.314, 4.444, 4.963], [7.975, 4.919, 9.213], [0.9, 9.774, 5.622], [10.628, 5.467, 2.882]], "Si": [[7.54, 0.837, 0.817], [6.929, 5.141, 3.294], [6.343, 5.129, 9.352], [10.979, 3.906, 10.309], [7.725, 1.305, 6.742]], "Ta": [[6.209, 10.137, 9.118], [1.906, 2.14, 1.43], [2.237, 5.35, 8.762], [1.285, 8.727, 7.265], [3.688, 4.977, 3.09], [2.429, 8.184, 10.851], [2.574, 1.266, 7.006]]}}, "structure_relaxed_by_dft": {"cubic_cell_side_angstrom": 10.951, "positions_angstrom": {"Hf": [[10.659, 0.055, 2.088], [5.673, 7.396, 1.016], [10.626, 3.483, 6.747], [8.131, 2.845, 9.159], [9.721, 3.651, 2.636], [0.696, 7.44, 2.884], [2.254, 10.488, 4.067], [9.848, 5.76, 4.903], [1.358, 0.072, 9.687], [4.815, 7.458, 6.954], [9.642, 9.595, 5.362], [6.892, 7.562, 4.85], [8.801, 7.18, 7.615], [4.215, 2.389, 9.591], [9.426, 9.544, 9.732], [2.127, 6.086, 5.621], [8.2, 9.102, 2.022], [4.604, 10.44, 0.924]], "La": [[5.312, 4.091, 6.116], [5.864, 10.818, 4.197], [9.575, 6.402, 0.457]], "O": [[6.621, 6.701, 2.843], [1.694, 1.135, 3.154], [9.926, 9.536, 0.769], [0.664, 5.313, 9.966], [3.434, 0.464, 5.495], [5.172, 0.594, 9.903], [2.48, 6.45, 3.549], [5.956, 6.008, 10.559], [10.385, 0.237, 9.244], [7.826, 9.181, 8.526], [5.123, 6.405, 5.268], [0.992, 8.952, 9.397], [9.557, 7.499, 9.446], [1.187, 9.365, 2.746], [8.485, 0.013, 6.172], [1.388, 4.015, 7.786], [10.198, 8.825, 7.309], [9.9, 4.104, 0.503], [2.984, 10.034, 10.553], [5.07, 9.302, 7.897], [3.552, 1.672, 0.619], [9.655, 3.597, 4.639], [4.431, 5.886, 1.712], [8.659, 2.592, 7.094], [7.184, 1.014, 8.274], [7.663, 5.443, 4.677], [4.113, 2.416, 7.446], [5.676, 5.635, 7.953], [1.141, 6.808, 7.567], [5.523, 4.273, 3.551], [10.748, 2.099, 2.004], [9.657, 7.799, 2.705], [2.429, 1.594, 8.97], [5.557, 9.03, 10.52], [7.87, 4.35, 2.241], [5.476, 8.904, 5.306], [0.95, 1.879, 6.354], [2.142, 10.469, 7.744], [8.519, 0.337, 2.028], [6.107, 9.278, 2.065], [6.065, 0.879, 1.476], [3.873, 10.522, 2.874], [10.17, 3.241, 8.976], [1.17, 2.87, 10.826], [0.435, 7.219, 4.895], [10.238, 10.767, 3.944], [8.048, 2.128, 0.031], [2.511, 3.756, 2.253], [7.725, 7.738, 0.673], [9.538, 5.401, 6.914], [8.946, 7.579, 5.501], [2.854, 8.115, 6.258], [6.94, 7.402, 6.901], [3.431, 4.245, 9.719], [7.717, 10.517, 10.687], [1.178, 0.381, 0.712], [6.047, 3.443, 9.337], [1.027, 7.291, 0.862], [7.847, 9.292, 4.067], [3.759, 8.314, 1.176], [6.505, 1.744, 5.71], [3.081, 7.065, 9.574], [3.419, 5.763, 7.206], [0.634, 4.784, 5.508], [3.296, 4.423, 4.959], [7.978, 4.941, 9.204], [0.872, 9.737, 5.615], [10.593, 5.432, 2.872]], "Si": [[7.53, 0.82, 0.801], [6.896, 5.12, 3.254], [6.335, 5.114, 9.317], [0.022, 3.845, 10.273], [7.692, 1.301, 6.714]], "Ta": [[6.22, 10.094, 9.091], [1.916, 2.105, 1.462], [2.254, 5.34, 8.746], [1.252, 8.721, 7.257], [3.658, 4.972, 3.094], [2.38, 8.195, 10.826], [2.593, 1.288, 6.979]]}}, "run_times": ["melt and quench on the learned potential PET-MAD-S 1.6 (with VASP's single points, to correct its pressure), 6 runs (100 to 104 atoms): 5,978 to 9,154 s each on 4 vCPUs (AMD EPYC, Intel Xeon).", "r²SCAN+rVV10 relaxation in VASP, 6 runs (100 to 104 atoms): 445 to 3,060 s each on 16 vCPUs (AMD EPYC, Intel Xeon).", "r²SCAN response to a field in VASP, 4 runs (100 to 101 atoms): 1,801 to 4,410 s each on 16 vCPUs (AMD EPYC, Intel Xeon).", "r²SCAN+rVV10 force constants in VASP, 4 runs (100 to 101 atoms): 1,037 to 1,229 s each on 16 vCPUs (AMD EPYC, Intel Xeon).", "r²SCAN+rVV10 elastic constants in VASP, 6 runs (100 to 104 atoms): 1,307 to 2,893 s each on 16 vCPUs (AMD EPYC).", "HSE06 levels in VASP, 4 runs (100 to 101 atoms): 357 to 463 s each on 16 vCPUs (AMD EPYC).", "r²SCAN optical spectrum in VASP, 4 runs (100 to 101 atoms): 870 to 1,118 s each on 16 vCPUs (AMD EPYC, Intel Xeon)."]}